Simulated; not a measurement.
{"formula": "CuIn2SbO6", "space_group": "R3", "property": "plasma frequency and Fermi velocity", "method": {"name": "r²SCAN", "program": "The DFT code and BoltzTraP2 26.3.1", "known_error": "In our tests on 28 metals, its plasma frequencies missed the measured ones by 13% in the median and were mostly too high, most of all in the magnets Fe and FeSn, at 1.7 and 2.6 times the measured."}, "notes": ["BoltzTraP2 interpolated the bands from 825 irreducible k-points. The sums over the Fermi surface are at 300 K, without spin–orbit coupling. The plasma frequency is Drude's, unscreened. All electrons are taken to have one mean free path λ, which isn't calculated. Correlations that make electrons heavier are left out.", "The remaining notes are on the crystal's structure and ground state.", "r²SCAN binds monovalent Cu in oxides too weakly against divalent Cu and the metal, by about 0.1 eV for each Cu atom in our test against measurement. So it makes Cu₂O unstable against CuO and Cu, though the real one is stable.", "r²SCAN puts Cu's and Ag's filled d levels too high, so such a compound's gap is typically 0.8 to 1.5 eV too narrow, and can close."], "caution": "Some of these results are doubtful; see the notes after them.", "structure": {"cell": {"a": 5.434, "c": 14.708}, "sites": [["Cu", "3a", 0, 0, 0], ["In", "3a", 0, 0, 0.2318], ["In", "3a", 0, 0, 0.7456], ["Sb", "3a", 0, 0, 0.4368], ["O", "9b", 0.0073, 0.3579, 0.168], ["O", "9b", 0.0104, 0.7209, 0.3459]], "relaxed_in": "r²SCAN", "starting_structure": "a calculated one from the Alexandria database"}, "values": {"plasma_frequency_eV": 0.61, "rms_fermi_velocity_1e5_m_per_s": 1.27, "resistivity_times_mean_free_path_1e-16_ohm_m2": 280, "lowest_plasma_frequency_eV": 0.53, "highest_plasma_frequency_eV": 0.65, "resistivity_times_mean_free_path_along_best_axis_1e-16_ohm_m2": 224, "resistivity_times_mean_free_path_along_worst_axis_1e-16_ohm_m2": 567}, "ground_state": {"method": "r²SCAN", "program": "dft", "energy_above_hull_meV_per_atom": 92, "magnetic_order": "none"}, "notes_on_the_results": {"notes": ["The plasma frequency is 0.65 eV in the ab plane and 0.53 along c, with a root mean square of 0.61. On their own k-mesh, these sums have 0.11 states per eV and atom at the Fermi level.", "The resistivity times λ is 224 × 10⁻¹⁶ Ω m² in the ab plane and 567 along c, with a harmonic mean of 280.", "In this method it has few carriers, whose number rests on a slight overlap of the bands, so these figures are only rough.", "The remaining notes are on the crystal's structure and ground state.", "Spin–orbit coupling takes the ground state's density of states at the Fermi level from 0.13 to 0.00 per eV per atom."]}, "run_times": {"this_property": ["r²SCAN single point with band energies, 5 runs (10 atoms, 7×7×7 k-mesh): from 12 s (bands at 125 k-points) to 24 s (bands at 825 k-points) on 16 vCPUs (AMD EPYC), summing to 82 s.", "BoltzTraP2, band interpolation and Boltzmann transport, 3 runs (10 atoms, 3 bands): from 5 s (125 irreducible k-points) to 7 s (825 irreducible k-points) on 4 vCPUs (Intel Xeon), summing to 17 s.", "Together these used 23 vCPU-minutes."]}}